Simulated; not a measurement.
{"formula": "Ca6TeSe5", "space_group": "C2/m", "property": "phonon spectrum", "method": {"name": "harmonic phonons by finite displacements in r²SCAN+rVV10", "program": "The DFT code for the forces and phonopy 4.13 for the interpolation, with our own scripts for the force constants and sums", "known_error": "In our tests of r²SCAN on insulators without moments, the highest optical frequency at Γ, without any longitudinal shift, was typically 1.3% from the measured one (91 crystals) and the entropy at 298 K 1.2% (62), with nine in ten within about 6 and 4%, but one soft polar mode was 30% too low."}, "notes": ["The force constants are from frozen waves at 6 distinct wavevectors, on a superlattice that is at least 14 Å across.", "The LO–TO splitting is from Born charges and ε∞ found by perturbation theory with r²SCAN.", "The optical frequencies at Γ are without the shift of the longitudinal modes.", "The sums over the modes are given whether or not the crystal survives to each temperature, and leave out anharmonicity and thermal expansion.", "An instability between the calculated wavevectors could be missed, as could a weak one to a uniform strain.", "The Debye temperature is that of a Debye spectrum with the same mean frequency, and can lie far from the usual one, which rests on the sound waves.", "The dispersion's lines are in the reciprocal axes of the conventional cell, and run from Γ up to the wave that doubles the primitive cell. A point with * is interpolated, which is least sure for the lowest branches, and can make a real mode imaginary. At ζ = 0 the longitudinal modes have their shift for that direction.", "Wavevectors q are in the reciprocal axes of the conventional cell. After ≡ comes the shortest equivalent one.", "The values leave out spin–orbit coupling.", "The remaining notes are on the crystal's structure and ground state.", "The gap in r²SCAN+rVV10 is typically 20 to 30% too narrow, by our tests.", "With spin–orbit coupling a gap in r²SCAN+rVV10 is usually too narrow, so it needn't be nearer the real one than the gap without."], "structure": {"cell": {"a": 7.333, "b": 12.696, "c": 7.328, "beta": 109.5}, "sites": [["Ca", "4i", 0.2591, 0, 0.7443], ["Ca", "8j", 0.2427, 0.3277, 0.7452], ["Te", "2a", 0, 0, 0], ["Se", "2d", 0, 0.5, 0.5], ["Se", "4g", 0, 0.3334, 0], ["Se", "4h", 0, 0.1649, 0.5]], "relaxed_in": "r²SCAN+rVV10", "starting_structure": "a calculated one from the Alexandria database"}, "values": {"has_imaginary_modes": false, "highest_frequency_cm-1": 264, "optical_frequencies_at_gamma_cm-1": [95, 98, 102, 111, 111, 114, 117, 117, 119, 119, 134, 135, 136, 142, 147, 149, 154, 157, 161, 170, 171, 171, 177, 178, 182, 194, 202, 202, 206, 212, 214, 221, 256], "highest_longitudinal_frequency_at_gamma_cm-1": 264, "frequencies_at_zone_boundary_cm-1": {"q = (1, 0, 0) ≡ (0, 1, 0)": [62, 67, 77, 78, 88, 88, 104, 105, 114, 114, 114, 115, 118, 119, 120, 134, 137, 148, 149, 154, 157, 163, 169, 172, 175, 180, 181, 183, 194, 204, 207, 213, 214, 242, 247, 259], "q = (1/2, 1/2, 0)": [65, 70, 80, 85, 86, 97, 101, 104, 111, 117, 118, 120, 120, 122, 124, 130, 133, 136, 157, 159, 164, 166, 170, 172, 174, 176, 185, 188, 199, 201, 207, 210, 219, 224, 240, 249], "q = (1/2, 1/2, 1/2)": [69, 75, 76, 77, 84, 88, 88, 92, 106, 113, 116, 117, 124, 130, 130, 134, 138, 150, 151, 154, 160, 164, 167, 174, 174, 175, 176, 188, 192, 204, 208, 213, 218, 234, 235, 256], "q = (0, 0, 1/2)": [71, 72, 76, 77, 91, 100, 103, 107, 108, 112, 112, 113, 117, 118, 135, 138, 138, 139, 155, 157, 160, 161, 168, 172, 173, 176, 187, 194, 196, 199, 208, 209, 212, 220, 259, 261], "q = (1, 0, 1/2) ≡ (0, 1, 1/2)": [74, 74, 82, 84, 87, 93, 95, 96, 102, 102, 112, 120, 122, 134, 136, 139, 139, 139, 156, 163, 163, 164, 167, 170, 170, 179, 185, 185, 199, 201, 210, 211, 224, 226, 229, 233]}, "dispersion_cm-1": {"(ζ, 0, 0)": {"ζ = 0": [0, 0, 0, 95, 98, 102, 111, 111, 114, 117, 117, 119, 119, 134, 135, 136, 142, 147, 149, 154, 157, 161, 170, 171, 177, 178, 182, 192, 193, 202, 206, 211, 211, 221, 256, 263], "ζ = 1/2*": [73, 73, 76, 79, 92, 93, 98, 101, 108, 110, 112, 113, 117, 127, 137, 138, 140, 140, 156, 158, 161, 166, 166, 172, 174, 176, 186, 189, 198, 200, 207, 210, 222, 223, 229, 258], "ζ = 1": [62, 67, 77, 78, 88, 88, 104, 105, 114, 114, 114, 115, 118, 119, 120, 134, 137, 148, 149, 154, 157, 163, 169, 172, 175, 180, 181, 183, 194, 204, 207, 213, 214, 242, 247, 259]}, "(0, ζ, 0)": {"ζ = 0": [0, 0, 0, 95, 98, 102, 111, 111, 114, 117, 117, 119, 119, 134, 135, 136, 142, 147, 149, 154, 157, 163, 170, 171, 171, 177, 182, 193, 202, 202, 206, 211, 212, 214, 256, 264], "ζ = 1/2*": [35, 46, 62, 87, 87, 96, 103, 109, 113, 115, 117, 118, 120, 122, 132, 138, 143, 143, 150, 153, 160, 162, 168, 171, 174, 181, 182, 188, 192, 199, 204, 214, 224, 235, 245, 261], "ζ = 1": [62, 67, 77, 78, 88, 88, 104, 105, 114, 114, 114, 115, 118, 119, 120, 134, 137, 148, 149, 154, 157, 163, 169, 172, 175, 180, 181, 183, 194, 204, 207, 213, 214, 242, 247, 259]}, "(0, 0, ζ)": {"ζ = 0": [0, 0, 0, 95, 98, 102, 111, 111, 114, 117, 117, 119, 119, 134, 135, 136, 142, 147, 149, 154, 157, 161, 171, 171, 177, 178, 182, 191, 193, 202, 206, 211, 212, 221, 256, 263], "ζ = 1/4*": [38, 39, 56, 95, 98, 98, 106, 106, 112, 112, 115, 117, 117, 133, 136, 138, 139, 143, 153, 155, 156, 161, 170, 171, 175, 178, 181, 193, 197, 202, 204, 207, 218, 218, 257, 262], "ζ = 1/2": [71, 72, 76, 77, 91, 100, 103, 107, 108, 112, 112, 113, 117, 118, 135, 138, 138, 139, 155, 157, 160, 161, 168, 172, 173, 176, 187, 194, 196, 199, 208, 209, 212, 220, 259, 261]}}, "density_of_states": {"bin_width_cm-1": 20, "percent_of_modes": [0, 1, 2, 6, 11, 16, 12, 10, 16, 8, 9, 5, 4, 0]}, "mean_frequency_cm-1": 149, "mean_frequency_by_element_cm-1": {"Ca": 174, "Te": 106, "Se": 127}, "debye_temperature_of_the_mean_frequency_K": 286, "widest_gap_cm-1": 0, "zero_point_energy_meV_per_atom": 27.7, "vibrational_free_energy_meV_per_atom": {"50 K": 27, "100 K": 23, "200 K": 3, "298 K": -29, "600 K": -169, "1000 K": -415}, "vibrational_entropy_J_per_K_mol_atoms": {"50 K": 3.4, "100 K": 12.1, "200 K": 26.2, "298 K": 35.4, "600 K": 52.4, "1000 K": 65.1}, "isochoric_heat_capacity_J_per_K_mol_atoms": {"50 K": 7.9, "100 K": 17.1, "200 K": 22.5, "298 K": 23.8, "600 K": 24.7, "1000 K": 24.8}, "isochoric_specific_heat_at_298_K_J_per_g_K": 0.374, "mean_on_site_force_constant_N_per_m": {"Ca": 77, "Te": 99, "Se": 82}, "rms_displacement_along_one_axis_at_298_K_Å": {"Ca": 0.098, "Te": 0.09, "Se": 0.092}, "rms_displacement_along_one_axis_at_0_K_Å": {"Ca": 0.052, "Te": 0.038, "Se": 0.043}, "rms_displacement_by_axis_at_298_K_Å": {"Ca": {"a": 0.098, "b": 0.098, "c": 0.098}, "Te": {"a": 0.089, "b": 0.09, "c": 0.09}, "Se": {"a": 0.092, "b": 0.092, "c": 0.092}}}, "ground_state": {"method": "r²SCAN+rVV10", "program": "dft", "energy_above_hull_meV_per_atom": 16, "magnetic_order": "none"}, "notes_on_the_results": {"notes": ["The zone's boundary is listed only where a wave doubles the cell. The softest mode there has 43% of its kinetic energy on Te, 33% on Se and 24% on Ca. Te moves furthest.", "The spectrum has no gap wider than 6 cm⁻¹."]}, "run_times": {"this_property": ["r²SCAN+rVV10 single point (12 atoms, 96 k-points): 25 s on 4 vCPUs (AMD EPYC).", "r²SCAN+rVV10 single point, 98 runs: from 11 s (12 atoms, 96 k-points) to 34 s (24 atoms, 48 k-points) on 16 vCPUs (AMD EPYC), summing to 38 min.", "r²SCAN DFPT permittivity and Born charges with their ground state (12 atoms, 60 k-points, further k-points of its own for the field's response): 29 s on 16 vCPUs (AMD EPYC).", "phonopy, phonon spectrum and thermal properties from given force constants (12 atoms): 3 s on 4 vCPUs (AMD EPYC).", "phonopy, phonon density of states from given force constants (12 atoms): 2 s on 4 vCPUs (AMD EPYC).", "phonopy, phonon dispersion from given force constants (12 atoms): 1 s on 4 vCPUs (AMD EPYC).", "Together these used 10 vCPU-hours."]}}